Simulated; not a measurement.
{"formula": "PdS", "space_group": "P4_2/m", "property": "pair of antisites", "of": {"defect": "Pd and S on each other's sites", "ends_as": "another defect, in which an exchanged atom lies far from the site that it was given", "charge": 0}, "method": {"name": "r²SCAN supercell, relaxed in a fixed cell", "program": "dft", "known_error": "It wasn't checked against measurement; in seven tests a larger cell changed it by up to 0.34 eV, and may change it by more where the two atoms aren't neighbours or leave their sites."}, "notes": ["Two nearby atoms of unlike elements, from among Pd and S, were exchanged in a supercell of 64 atoms that repeats every 11.3 Å, and all atoms were relaxed in the fixed cell.", "This functional tends to spread electrons that may really be localised, with a distortion and a deep level, and no starting structure was made to localise one.", "Only the neutral defect was calculated, though in a crystal with a gap a charged one may cost less.", "An element's sites are numbered in the order in which the structure lists them."], "caution": "Some of these results are doubtful; see the notes after them.", "values": {"energy_to_exchange_two_nearby_atoms_eV": 3.05}, "structure": {"cell": {"a": 6.474, "c": 6.636}, "sites": [["Pd", "2c", 0, 0.5, 0], ["Pd", "2e", 0, 0, 0.25], ["Pd", "4j", 0.4681, 0.2573, 0], ["S", "8k", 0.193, 0.3079, 0.2287]], "relaxed_in": "r²SCAN", "starting_structure": "a measured one from the Crystallography Open Database"}, "ground_state": {"method": "r²SCAN", "program": "dft", "energy_above_hull_meV_per_atom": 0, "magnetic_order": "none"}, "notes_on_the_results": {"notes": ["The cheapest pair is Pd2–S (2.36 Å), whose exchange takes 3.05 eV.", "The exchanged S ends 1.3 Å and the exchanged Pd ends 1.2 Å from the site that it was given, so the energy is that of what the swap turns into, and not of a plain pair of antisites. The distances that shorten by 0.4 Å or more, to under 3.6 Å, are 1 Pd–Pd from 3.34 to 2.56 Å, 1 Pd–S from 3.64 to 2.33 Å, 1 Pd–S from 3.34 to 2.46 Å, 1 Pd–Pd from 4.18 to 3.21 Å, 1 Pd–S from 3.32 to 2.90 Å, 1 Pd–S from 3.60 to 3.00 Å and 6 more, which may include new bonds. Besides, 1 S and 1 Pd move by 1.2 to 1.3 Å.", "The crystal's gap in r²SCAN is 0.17 eV, and the swap leaves 4.0 electrons in the conduction band or near it. Electrons or holes crowd the band of so small a cell, and an estimate of that, 0.28 eV, has been taken off the energy. Even so, the swap's energy can lie 0.5 eV from a lone one's.", "A learned potential (PET-OMat) gave DFT its first guesses, and found no other low minimum by pushing the atoms around this pair, leaving aside any in which it goes back. Also relaxed: Pd1–S (2.33 Å), 0.24 eV higher; Pd3–S (2.35 Å), 0.37 eV higher; Pd3–S (2.36 Å), 0.52 eV higher. The relaxation kept any symmetry that the pair has, which may be all that stops its atoms from going back.", "The remaining notes are on the crystal's structure and ground state.", "In r²SCAN, a gap as narrow as this crystal's is often half the real one, or less."]}, "run_times": {"this_property": ["The learned potential PET-OMat, relaxations of a supercell with an antisite pair (64 atoms, 4 defect positions): 49 s on 16 vCPUs (AMD EPYC).", "r²SCAN relaxation in a fixed cell, 5 runs (64 atoms, 2×2×2 k-mesh): from 37 s (4 steps) to 71 s (6 steps) on 16 vCPUs (AMD EPYC), summing to 4.5 min.", "r²SCAN single point, 10 runs (64 atoms): from 37 s (2×2×2 k-mesh, spin-polarised) to 97 s (32 k-points) on 16 vCPUs, summing to 9.8 min.", "r²SCAN single point (16 atoms, 32 k-points): 7 s on 4 vCPUs (Intel Xeon Platinum 8488C).", "Together these used 4.1 vCPU-hours.", "Its runs, timed or not, include those on the perfect crystal."]}}